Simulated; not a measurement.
{"series": "Dopants on 1.04% of the S sites of HfS₂ (3.1×10²⁰ cm⁻³)", "what_changes": "the dopant", "about": "These values are gathered from the members' own records, and the series may have further members that aren't given here. A pair of members is compared in the methods that have both. The methods disagree on it if two put it in opposite orders, each by more than any stated margin, and it's otherwise too close to tell if one is within that margin. Signs are counted likewise. A percentage is null where the mean size is within the margin. Agreement between methods doesn't show that they're right.", "quantities": [{"quantity": "free electrons for each dopant, with holes negative", "methods_and_checks": ["Plane-wave PAW calculations in VASP 6.6.1 (our patched build) of ordered supercells with the undoped lattice, on r²SCAN's structures (with rVV10 in a layered host), with no spin–orbit coupling. Our own script unfolds their bands onto the host's."], "members": [{"member": "N", "r²SCAN": -1.0, "TASK": -1.0, "LAK": -1.0}, {"member": "P", "note": "In r²SCAN, TASK and LAK it has a moment. In r²SCAN, TASK and LAK other states lie between the host's edges, so the cell's own gap is narrower.", "r²SCAN": 0.0, "TASK": 0.0, "LAK": 0.0}, {"member": "Cl", "r²SCAN": 1.0, "TASK": 1.0, "LAK": 1.0}, {"member": "As", "note": "In r²SCAN, TASK and LAK it has a moment. In r²SCAN and LAK a band edge isn't well defined. In TASK other states lie between the host's edges, so the cell's own gap is narrower.", "r²SCAN": 0.0, "TASK": 0.0, "LAK": 0.0}, {"member": "Br", "r²SCAN": 1.0, "TASK": 1.0, "LAK": 1.0}], "agreement": {"margin": 0.15, "all methods": {"on_each_member's_sign": {"agree": 3, "disagree": 0, "too_close_to_tell": 2}, "on_each_pair's_order": {"agree": 8, "disagree": 0, "too_close_to_tell": 2}}, "TASK against r²SCAN": {"on_each_member's_sign": {"agree": 3, "disagree": 0, "too_close_to_tell": 2}, "on_each_pair's_order": {"agree": 8, "disagree": 0, "too_close_to_tell": 2}, "mean_difference": 0.0, "mean_absolute_difference_as_percent_of_the_mean_size": 0.0, "mean_absolute_difference_in_changes_between_members_as_percent_of_their_mean_size": 0.0}, "LAK against r²SCAN": {"on_each_member's_sign": {"agree": 3, "disagree": 0, "too_close_to_tell": 2}, "on_each_pair's_order": {"agree": 8, "disagree": 0, "too_close_to_tell": 2}, "mean_difference": 0.0, "mean_absolute_difference_as_percent_of_the_mean_size": 0.0, "mean_absolute_difference_in_changes_between_members_as_percent_of_their_mean_size": 0.0}}}, {"quantity": "the change in the gap between the host's band edges, at the undoped lattice, in eV", "methods_and_checks": ["Plane-wave PAW calculations in VASP 6.6.1 (our patched build) of ordered supercells with the undoped lattice, on r²SCAN's structures (with rVV10 in a layered host), with no spin–orbit coupling. Our own script unfolds their bands onto the host's. None of these functionals has the carriers' dynamical screening, which narrows a real doped crystal's gap, and only the hybrid has part of their exchange. The gap's narrowing by carriers missed our check: for Si in β-Ga₂O₃ and Zn in GaAs, HSE06 gave only about 12% of that inferred from measurements, and the meta-GGAs about 5%. For 11 isovalent dopants in tetrahedral hosts and In₂O₃, HSE06's change of gap, with the lattice free, always had the measured sign, and a median error of 0.02 eV, or 18% (15 to 34% in the meta-GGAs). It missed our check on the differences between one host's dopants. The array's shape matters. For 147 dopants in two shapes of cell, scaled to one concentration, r²SCAN's change of gap differed by a median of 0.012 eV (28% of it), and for one in ten by over 0.04 eV, or more than its own size. The edges are the host's own, at a point 0.17 Å⁻¹ from Γ and at L, and each is the mean of any states that the dopant splits, at one k-point of the cell. Its own states, a split-off one or another valley may lie further into the gap."], "members": [{"member": "N", "r²SCAN": 0.016, "TASK": 0.012, "LAK": 0.018}, {"member": "P", "note": "In r²SCAN, TASK and LAK it has a moment. In r²SCAN, TASK and LAK other states lie between the host's edges, so the cell's own gap is narrower.", "r²SCAN": 0.003, "TASK": -0.014, "LAK": 0.001}, {"member": "Cl", "r²SCAN": 0.001, "TASK": -0.007, "LAK": 0.0}, {"member": "As", "note": "In r²SCAN, TASK and LAK it has a moment. In r²SCAN and LAK a band edge isn't well defined. In TASK other states lie between the host's edges, so the cell's own gap is narrower.", "TASK": -0.016}, {"member": "Br", "r²SCAN": -0.002, "TASK": -0.01, "LAK": -0.002}], "agreement": {"margin": 0.01, "all methods": {"on_each_member's_sign": {"agree": 1, "disagree": 0, "too_close_to_tell": 3}, "on_each_pair's_order": {"agree": 3, "disagree": 0, "too_close_to_tell": 3}}, "r²SCAN against TASK": {"on_each_member's_sign": {"agree": 1, "disagree": 0, "too_close_to_tell": 3}, "on_each_pair's_order": {"agree": 3, "disagree": 0, "too_close_to_tell": 3}, "mean_difference": 0.00925, "mean_absolute_difference_as_percent_of_the_mean_size": 86.0, "mean_absolute_difference_in_changes_between_members_as_percent_of_their_mean_size": 48.1}, "LAK against TASK": {"on_each_member's_sign": {"agree": 1, "disagree": 0, "too_close_to_tell": 3}, "on_each_pair's_order": {"agree": 3, "disagree": 0, "too_close_to_tell": 3}, "mean_difference": 0.009, "mean_absolute_difference_as_percent_of_the_mean_size": 83.7, "mean_absolute_difference_in_changes_between_members_as_percent_of_their_mean_size": 34.6}}}, {"quantity": "the change in the gap once the lattice is free, in eV", "methods_and_checks": ["Plane-wave PAW calculations in VASP 6.6.1 (our patched build) of ordered supercells with the undoped lattice, on r²SCAN's structures (with rVV10 in a layered host), with no spin–orbit coupling. Our own script unfolds their bands onto the host's. None of these functionals has the carriers' dynamical screening, which narrows a real doped crystal's gap, and only the hybrid has part of their exchange. The gap's narrowing by carriers missed our check: for Si in β-Ga₂O₃ and Zn in GaAs, HSE06 gave only about 12% of that inferred from measurements, and the meta-GGAs about 5%. For 11 isovalent dopants in tetrahedral hosts and In₂O₃, HSE06's change of gap, with the lattice free, always had the measured sign, and a median error of 0.02 eV, or 18% (15 to 34% in the meta-GGAs). It missed our check on the differences between one host's dopants. The array's shape matters. For 147 dopants in two shapes of cell, scaled to one concentration, r²SCAN's change of gap differed by a median of 0.012 eV (28% of it), and for one in ten by over 0.04 eV, or more than its own size. The edges are the host's own, at a point 0.17 Å⁻¹ from Γ and at L, and each is the mean of any states that the dopant splits, at one k-point of the cell. Its own states, a split-off one or another valley may lie further into the gap. To that is added the undoped host's change of gap, in r²SCAN+rVV10, under the strain that would free the doped cell."], "members": [{"member": "N", "r²SCAN": -0.01, "TASK": -0.015, "LAK": -0.009}, {"member": "P", "note": "In r²SCAN, TASK and LAK it has a moment. In r²SCAN, TASK and LAK other states lie between the host's edges, so the cell's own gap is narrower.", "r²SCAN": -0.003, "TASK": -0.021, "LAK": -0.005}, {"member": "Cl", "r²SCAN": 0.001, "TASK": -0.007, "LAK": 0.0}, {"member": "As", "note": "In r²SCAN, TASK and LAK it has a moment. In r²SCAN and LAK a band edge isn't well defined. In TASK other states lie between the host's edges, so the cell's own gap is narrower.", "TASK": -0.019}, {"member": "Br", "r²SCAN": 0.005, "TASK": -0.003, "LAK": 0.005}], "agreement": {"margin": 0.01, "all methods": {"on_each_member's_sign": {"agree": 0, "disagree": 0, "too_close_to_tell": 4}, "on_each_pair's_order": {"agree": 1, "disagree": 0, "too_close_to_tell": 5}}, "r²SCAN against TASK": {"on_each_member's_sign": {"agree": 0, "disagree": 0, "too_close_to_tell": 4}, "on_each_pair's_order": {"agree": 1, "disagree": 0, "too_close_to_tell": 5}, "mean_difference": 0.00975, "mean_absolute_difference_as_percent_of_the_mean_size": 84.8, "mean_absolute_difference_in_changes_between_members_as_percent_of_their_mean_size": 62.9}, "LAK against TASK": {"on_each_member's_sign": {"agree": 0, "disagree": 0, "too_close_to_tell": 4}, "on_each_pair's_order": {"agree": 1, "disagree": 0, "too_close_to_tell": 5}, "mean_difference": 0.00925, "mean_absolute_difference_as_percent_of_the_mean_size": 80.4, "mean_absolute_difference_in_changes_between_members_as_percent_of_their_mean_size": 50.0}}}, {"quantity": "the lattice's mean linear strain over the dopants' density, in Å³", "methods_and_checks": ["r²SCAN+rVV10 in VASP 6.6.1 (our patched build): the stress of an ordered supercell, relaxed at the undoped lattice, over the host's stiffness. Against measured lattices, for 17 dopants in Si, Ge, diamond, GaAs, GaSb and two oxides, the median error in the strain over the dopants' density was 0.25 Å³, or 9%, with every sign right, which passed our check. In those oxides, Nb's in SrTiO₃ was 1% too large, and Sn's in In₂O₃ 37% too small. It has no layered host."], "members": [{"member": "N", "r²SCAN+rVV10": -6.66}, {"member": "P", "note": "In r²SCAN, TASK and LAK it has a moment. In r²SCAN, TASK and LAK other states lie between the host's edges, so the cell's own gap is narrower.", "r²SCAN+rVV10": -1.15}, {"member": "Cl", "r²SCAN+rVV10": -0.45}, {"member": "As", "note": "In r²SCAN, TASK and LAK it has a moment. In r²SCAN and LAK a band edge isn't well defined. In TASK other states lie between the host's edges, so the cell's own gap is narrower.", "r²SCAN+rVV10": -0.22}, {"member": "Br", "r²SCAN+rVV10": 1.52}]}, {"quantity": "the strain across c over the dopants' density, in Å³", "methods_and_checks": ["r²SCAN+rVV10 in VASP 6.6.1 (our patched build): the stress of an ordered supercell, relaxed at the undoped lattice, over the host's stiffness. Against measured lattices, for 17 dopants in Si, Ge, diamond, GaAs, GaSb and two oxides, the median error in the strain over the dopants' density was 0.25 Å³, or 9%, with every sign right, which passed our check. In those oxides, Nb's in SrTiO₃ was 1% too large, and Sn's in In₂O₃ 37% too small. It has no layered host."], "members": [{"member": "N", "r²SCAN+rVV10": -2.32}, {"member": "P", "note": "In r²SCAN, TASK and LAK it has a moment. In r²SCAN, TASK and LAK other states lie between the host's edges, so the cell's own gap is narrower.", "r²SCAN+rVV10": 2.03}, {"member": "Cl", "r²SCAN+rVV10": -2.06}, {"member": "As", "note": "In r²SCAN, TASK and LAK it has a moment. In r²SCAN and LAK a band edge isn't well defined. In TASK other states lie between the host's edges, so the cell's own gap is narrower.", "r²SCAN+rVV10": 2.84}, {"member": "Br", "r²SCAN+rVV10": -0.89}]}, {"quantity": "the strain along c over the dopants' density, in Å³", "methods_and_checks": ["r²SCAN+rVV10 in VASP 6.6.1 (our patched build): the stress of an ordered supercell, relaxed at the undoped lattice, over the host's stiffness. Against measured lattices, for 17 dopants in Si, Ge, diamond, GaAs, GaSb and two oxides, the median error in the strain over the dopants' density was 0.25 Å³, or 9%, with every sign right, which passed our check. In those oxides, Nb's in SrTiO₃ was 1% too large, and Sn's in In₂O₃ 37% too small. It has no layered host."], "members": [{"member": "N", "r²SCAN+rVV10": -15.32}, {"member": "P", "note": "In r²SCAN, TASK and LAK it has a moment. In r²SCAN, TASK and LAK other states lie between the host's edges, so the cell's own gap is narrower.", "r²SCAN+rVV10": -7.51}, {"member": "Cl", "r²SCAN+rVV10": 2.79}, {"member": "As", "note": "In r²SCAN, TASK and LAK it has a moment. In r²SCAN and LAK a band edge isn't well defined. In TASK other states lie between the host's edges, so the cell's own gap is narrower.", "r²SCAN+rVV10": -6.34}, {"member": "Br", "r²SCAN+rVV10": 6.34}]}, {"quantity": "the gap between the cell's own filled and empty bands, at the undoped lattice, in eV", "methods_and_checks": ["Plane-wave PAW calculations in VASP 6.6.1 (our patched build) of ordered supercells with the undoped lattice, on r²SCAN's structures (with rVV10 in a layered host), with no spin–orbit coupling. Our own script unfolds their bands onto the host's. It's over the k-points that were run, and counts the dopant's own bands. It's negative where they overlap, and isn't given where the carriers are clearly free or a band is partly filled."], "members": [{"member": "P", "note": "In r²SCAN, TASK and LAK it has a moment. In r²SCAN, TASK and LAK other states lie between the host's edges, so the cell's own gap is narrower.", "r²SCAN": 0.398, "TASK": 0.463, "LAK": 0.585}, {"member": "As", "note": "In r²SCAN, TASK and LAK it has a moment. In r²SCAN and LAK a band edge isn't well defined. In TASK other states lie between the host's edges, so the cell's own gap is narrower.", "r²SCAN": 0.367, "TASK": 0.536, "LAK": 0.672}], "agreement": {"margin": 0.01, "all methods": {"on_each_member's_sign": {"agree": 2, "disagree": 0}, "on_each_pair's_order": {"agree": 0, "disagree": 1}}, "TASK against r²SCAN": {"on_each_member's_sign": {"agree": 2, "disagree": 0}, "on_each_pair's_order": {"agree": 0, "disagree": 1}, "mean_difference": 0.117, "mean_absolute_difference_as_percent_of_the_mean_size": 30.6, "mean_absolute_difference_in_changes_between_members_as_percent_of_their_mean_size": 335.5}, "LAK against r²SCAN": {"on_each_member's_sign": {"agree": 2, "disagree": 0}, "on_each_pair's_order": {"agree": 0, "disagree": 1}, "mean_difference": 0.246, "mean_absolute_difference_as_percent_of_the_mean_size": 64.3, "mean_absolute_difference_in_changes_between_members_as_percent_of_their_mean_size": 380.6}}}, {"quantity": "the electrons' optical mass, in free electron masses", "methods_and_checks": ["Plane-wave PAW calculations in VASP 6.6.1 (our patched build) of ordered supercells with the undoped lattice, on r²SCAN's structures (with rVV10 in a layered host), with no spin–orbit coupling. Our own script unfolds their bands onto the host's. The masses missed our check against measured plasma energies: for 10 pairs of host and dopant, HSE06's median error was 32%, and the meta-GGAs' 19 to 34%. In HSE06, Mo in In₂O₃ got no mass, and counts as a miss. P in Ge was within 1%, Sn in In₂O₃ about 10% too light, C in GaAs 45% too heavy, and Nb in SrTiO₃ 65% too light. Two labs' masses for Al in ZnO themselves differ by a factor of 1.8. Between two shapes of cell, for 120 donors and acceptors in r²SCAN, the dopant's effect on the Fermi level differed by a median of 0.006 eV (2% of its depth), and for one in ten by over 0.04 eV (9%). Its effect on the mass differed by under 4% of the mass for nine in ten."], "members": [{"member": "Cl", "r²SCAN": 0.689, "TASK": 0.705, "LAK": 0.722}, {"member": "Br", "r²SCAN": 0.685, "TASK": 0.701, "LAK": 0.718}], "agreement": {"margin": 0.06, "all methods": {"on_each_member's_sign": {"agree": 2, "disagree": 0}, "on_each_pair's_order": {"agree": 0, "disagree": 0, "too_close_to_tell": 1}}, "TASK against r²SCAN": {"on_each_member's_sign": {"agree": 2, "disagree": 0}, "on_each_pair's_order": {"agree": 0, "disagree": 0, "too_close_to_tell": 1}, "mean_difference": 0.016, "mean_absolute_difference_as_percent_of_the_mean_size": 2.3, "mean_absolute_difference_in_changes_between_members_as_percent_of_their_mean_size": null}, "LAK against r²SCAN": {"on_each_member's_sign": {"agree": 2, "disagree": 0}, "on_each_pair's_order": {"agree": 0, "disagree": 0, "too_close_to_tell": 1}, "mean_difference": 0.033, "mean_absolute_difference_as_percent_of_the_mean_size": 4.8, "mean_absolute_difference_in_changes_between_members_as_percent_of_their_mean_size": null}}}, {"quantity": "the electrons' optical mass over that of the undoped host's rigid bands with as many, less one, in %", "methods_and_checks": ["Plane-wave PAW calculations in VASP 6.6.1 (our patched build) of ordered supercells with the undoped lattice, on r²SCAN's structures (with rVV10 in a layered host), with no spin–orbit coupling. Our own script unfolds their bands onto the host's. Between two shapes of cell, for 120 donors and acceptors in r²SCAN, the dopant's effect on the Fermi level differed by a median of 0.006 eV (2% of its depth), and for one in ten by over 0.04 eV (9%). Its effect on the mass differed by under 4% of the mass for nine in ten."], "members": [{"member": "Cl", "r²SCAN": 3.0, "TASK": 4.0, "LAK": 3.0}, {"member": "Br", "r²SCAN": 3.0, "TASK": 3.0, "LAK": 3.0}], "agreement": {"margin": 8.0, "all methods": {"on_each_member's_sign": {"agree": 0, "disagree": 0, "too_close_to_tell": 2}, "on_each_pair's_order": {"agree": 0, "disagree": 0, "too_close_to_tell": 1}}, "TASK against r²SCAN": {"on_each_member's_sign": {"agree": 0, "disagree": 0, "too_close_to_tell": 2}, "on_each_pair's_order": {"agree": 0, "disagree": 0, "too_close_to_tell": 1}, "mean_difference": 0.5, "mean_absolute_difference_as_percent_of_the_mean_size": null, "mean_absolute_difference_in_changes_between_members_as_percent_of_their_mean_size": null}, "LAK against r²SCAN": {"on_each_member's_sign": {"agree": 0, "disagree": 0, "too_close_to_tell": 2}, "on_each_pair's_order": {"agree": 0, "disagree": 0, "too_close_to_tell": 1}, "mean_difference": 0.0, "mean_absolute_difference_as_percent_of_the_mean_size": null, "mean_absolute_difference_in_changes_between_members_as_percent_of_their_mean_size": null}}}]}